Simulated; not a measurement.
{"formula": "CsLaCdTe3", "space_group": "Cmcm", "property": "band gap under pressure", "method": {"name": "r²SCAN+rVV10, from cells of slightly less and more volume with the shape and atoms relaxed, at 0 K", "program": "dft", "known_error": "In our tests of r²SCAN on nine mostly stiff crystals without moments, the gap's dE/d ln V was on average 1.0 eV from the measured one and its dE/dP 7 meV per GPa, though a soft crystal's error per GPa can be many times that."}, "notes": ["The slopes leave out spin–orbit coupling, which can change them.", "The remaining notes are on the crystal's structure and ground state.", "The gap in r²SCAN+rVV10 is typically 20 to 30% too narrow, by our tests.", "With spin–orbit coupling a gap in r²SCAN+rVV10 is usually too narrow, so it needn't be nearer the real one than the gap without."], "caution": "Some of these results are doubtful; see the notes after them.", "structure": {"cell": {"a": 4.661, "b": 16.607, "c": 12.196}, "sites": [["Cs", "4c", 0, 0.2535, 0.25], ["La", "4a", 0, 0, 0], ["Cd", "4c", 0, 0.5397, 0.25], ["Te", "4c", 0, 0.9351, 0.25], ["Te", "8f", 0, 0.3706, 0.5549]], "relaxed_in": "r²SCAN+rVV10", "starting_structure": "a measured one from the Crystallography Open Database"}, "values": {"gap_slope_with_pressure_meV_per_GPa": null, "gap_slope_with_log_volume_eV": null, "least_direct_gap_slope_with_log_volume_eV": 0.22, "hydrostatic_bulk_modulus_GPa": 18.5}, "ground_state": {"method": "r²SCAN+rVV10", "program": "dft", "energy_above_hull_meV_per_atom": 0, "band_gap_eV": 2.09, "band_gap_with_spin_orbit_eV": 1.88, "magnetic_order": "none"}, "notes_on_the_results": {"notes": ["With 2% less and more volume (steps of 0.02 in ln V), and the shape and atoms relaxed, the pressure changes by +0.39 and −0.35 GPa, which is a bulk modulus of 18.5 GPa. Each 1% of volume changes a by 0.18%, b by 0.60% and c by 0.21%.", "The r²SCAN+rVV10 gap changes by −44 meV when squeezed and by +20 meV when stretched. Those make no single slope, as the bottom of the conduction bands moves to another k-point when stretched. The squeezed side alone gives a dE/d ln V of 2.21 eV and the stretched side 1.02, and neither counts as a result.", "The least direct gap changes by −6 meV when squeezed and by +3 meV when stretched, so its dE/d ln V is 0.22 eV and its dE/dP is −12.0 meV per GPa. The two sides differ, so that slope is rough.", "A slope of under 1 eV in the volume is within the method's error, so even its sign is unsure."]}, "run_times": {"this_property": ["r²SCAN+rVV10 relaxation in a fixed cell, 6 runs (12 atoms, 96 k-points): from 11 s (1 step) to 26 s (4 steps) on 16 vCPUs (AMD EPYC), summing to 2.1 min.", "r²SCAN+rVV10 single point with band energies, 3 runs (12 atoms, 24 k-points, bands at 21 k-points): 20 to 22 s each on 4 vCPUs (AMD EPYC), summing to 63 s.", "Together these used 37 vCPU-minutes."]}}